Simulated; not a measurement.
{"material": "amorphous SiO₂/largely crystalline HfO₂ with an oxide layer of 75% Rb and 25% Ga", "family": "dipole layers between amorphous silica and largely crystalline hafnia", "design": {"dopant": "Ga", "codopant": "Rb", "share": 75}, "added_cations_1e14_per_cm2": {"Ga": 1.81, "Rb": 5.44}, "method": "Learned potentials made this structure. NEP89 quenched the two films, and PET-MAD relaxed them, and then, with every mass set to 25 u, melted the middle of the stack at 5000 K, held it at 3200 K for 4.5 ps, cooled it to 1400 K in 9 ps and then to 100 K, and relaxed it. r²SCAN at 500 eV (PAW, Γ point, dipole correction) then relaxed it for up to 12 steps, towards 0.12 eV/Å. Atoms tagged 0 stayed where the potentials put them, and those tagged 2 moved as one body. The undoped stacks' and crystalline oxides' values were calculated beforehand in the DFT code, with the same PAW files. A threshold shift is the vacuum step of a blank, which is the same stack with a layer of HfO₂, less this stack's.", "check_against_measurements": "This method missed its check: for six elements, differences between mean shifts were 0.32 V off, where 0.25 was allowed and predicting no change gives 0.44. That supports a large change's direction, and not its size. The other quantities are unchecked. No measured shift was compared for Ga. No measured shift was compared for Rb.", "limits": "There is no silicon channel, gate metal or fixed charge, and the layer was put at the interface by hand. The potentials have no explicit long-range electrostatics. PET-MAD's energies favour large dipoles more than r²SCAN's do, so it probably exaggerates differences between layers. The slab's free faces can set its gap. The melt's height is fixed by an assumed volume for each oxide, which the added thickness mostly repeats.", "note": "This is one small glass. Its step scatters from glass to glass by 0.6 to 1.2 V, depending on the layer, so only the mean of many is a prediction. A state's shares are as the DFT code divides it among the atoms, and another division would give other shares.", "zero_of_the_shifts": "The blank only adds HfO₂ to HfO₂, which should shift nothing, yet its vacuum step lies 0.26 ± 0.05 V from that of the stack with no layer, for an unknown cause. So the zero of these shifts is unsure by about that much, and those from the blank were mostly more negative than the measured ones.", "threshold_shift_of_all_cells_V": {"mean": -1.394, "standard_error": 0.114, "cells": 125, "mean_from_the_stack_with_no_layer": -1.127}, "r2SCAN": {"vacuum_step_hafnia_less_silica_eV": -0.148, "slab_gap_eV": 3.891, "highest_filled_state_shares": {"O": 0.93, "Si": 0.0, "Hf": 0.05, "Rb": 0.01, "Ga": 0.01}, "lowest_empty_state_shares": {"O": 0.56, "Si": 0.1, "Hf": 0.06, "Rb": 0.19, "Ga": 0.09}, "threshold_shift_V": -1.396, "largest_force_left_eV_per_angstrom": 0.077, "dopants": {"Ga": {"effective_coordination_number": 3.66, "oxygen_bond_angstrom": 1.85, "share_of_its_oxygens_on_Si": 0.14, "share_of_its_oxygens_on_Hf": 0.71}, "Rb": {"effective_coordination_number": 5.48, "oxygen_bond_angstrom": 2.902, "share_of_its_oxygens_on_Si": 0.48, "share_of_its_oxygens_on_Hf": 0.63}}, "Si_O_Si_bridges": 44, "oxygens_on_one_Si": 8, "O_O_bonds": 0}, "structure_from_the_learned_potentials": {"cell_angstrom": [10.5, 10.5, 29.0], "elements": "O Si Si Si O O O Si O O O O O O O Si O O Si Si O O Si O O Si O O Si O Si O Si O Si O O O Si O O O O O Si Si O O O Si O O O O Si O O Si O O O O O Si O Si O Si Si Si O O O O O Hf O Hf O O Hf Hf Hf Hf Hf O O O Hf O O O O Hf O Hf O O O O O O O O O O O O O Hf O Hf Hf O Hf Hf O O O O Hf Hf O O O Hf O O Hf O Hf Hf Hf O O O Hf O O O O Hf O O Rb Rb Rb Ga O Rb O Rb Ga O O Rb O O", "tags": "11101010011010101100010010001110100001111110111101101010100001010011101011112111111121212122222122121222122212212221111121112221112222112212212111111111111111", "positions_angstrom": [[4.228, 0.312, 13.283], [6.287, 8.995, 10.348], [0.676, 9.387, 11.468], [6.634, 8.382, 7.33], [5.795, 7.479, 10.519], [3.826, 2.789, 8.644], [7.62, 9.204, 11.328], [9.465, 2.589, 8.097], [0.504, 2.255, 7.633], [9.616, 4.666, 12.776], [0.731, 8.444, 10.149], [0.215, 10.23, 7.591], [8.131, 6.714, 11.998], [9.564, 5.928, 5.91], [5.016, 9.892, 10.866], [0.152, 10.073, 5.955], [3.321, 4.064, 10.748], [0.928, 3.625, 14.36], [8.408, 1.641, 5.66], [4.251, 2.934, 7.105], [5.741, 6.997, 7.331], [2.244, 9.758, 11.812], [5.97, 5.375, 7.252], [7.142, 5.053, 6.188], [7.496, 5.617, 15.011], [5.689, 0.572, 5.922], [8.088, 7.968, 6.786], [10.138, 7.206, 8.22], [0.101, 1.641, 10.716], [1.575, 5.131, 12.234], [6.471, 4.332, 10.244], [8.391, 1.663, 7.295], [4.089, 2.746, 10.201], [6.766, 9.087, 8.772], [2.854, 0.858, 5.968], [1.548, 0.157, 5.296], [4.211, 0.313, 5.252], [1.322, 1.099, 9.782], [0.431, 6.947, 9.588], [0.569, 2.721, 11.804], [5.716, 2.892, 10.421], [10.135, 8.5, 12.427], [5.703, 5.168, 11.396], [4.683, 4.481, 6.805], [8.924, 5.413, 11.509], [5.134, 6.649, 11.73], [7.993, 4.322, 10.763], [9.455, 2.222, 9.703], [3.076, 2.492, 6.043], [7.0, 9.278, 16.848], [1.811, 6.062, 9.641], [6.43, 4.784, 8.688], [9.985, 5.992, 10.469], [9.149, 4.119, 7.701], [0.605, 3.982, 12.847], [2.651, 0.53, 7.578], [3.534, 6.602, 11.492], [9.586, 7.378, 6.687], [9.504, 0.503, 5.262], [8.792, 3.213, 5.262], [6.974, 1.133, 5.072], [3.567, 1.494, 11.03], [6.045, 9.573, 6.417], [3.764, 0.052, 11.809], [5.433, 1.809, 6.959], [8.686, 4.574, 6.207], [10.234, 0.246, 11.451], [8.479, 8.254, 12.4], [2.538, 5.456, 10.972], [1.196, 0.878, 8.212], [7.965, 8.424, 13.89], [10.424, 8.464, 5.79], [8.454, 2.669, 20.287], [1.363, 1.432, 16.236], [1.425, 2.671, 20.23], [8.547, 6.717, 18.586], [10.18, 1.316, 22.113], [3.053, 3.903, 19.686], [5.025, 7.93, 20.272], [8.422, 7.957, 20.168], [6.512, 7.189, 14.912], [10.229, 4.095, 19.736], [10.181, 9.358, 19.778], [6.418, 9.613, 20.023], [6.68, 5.095, 23.502], [3.778, 5.402, 18.432], [4.931, 9.047, 23.866], [4.955, 3.244, 20.097], [4.931, 7.679, 22.396], [2.507, 3.101, 17.934], [3.175, 3.844, 21.916], [6.68, 6.562, 22.107], [10.183, 3.844, 21.919], [10.179, 5.093, 23.504], [3.178, 1.315, 22.11], [8.546, 1.457, 18.528], [4.927, 3.797, 23.866], [1.432, 9.043, 23.868], [4.91, 6.709, 16.305], [10.179, 6.563, 22.111], [6.043, 8.902, 18.154], [1.432, 3.796, 23.878], [1.429, 0.986, 23.928], [8.43, 0.99, 23.927], [1.346, 0.025, 20.079], [8.426, 6.241, 23.925], [6.687, 3.842, 21.918], [4.931, 0.988, 23.92], [6.587, 5.85, 18.67], [4.93, 2.428, 22.395], [6.687, 9.092, 21.912], [1.366, 1.364, 18.345], [1.429, 7.678, 22.393], [1.428, 6.24, 23.925], [8.43, 7.68, 22.394], [1.388, 6.761, 18.482], [6.037, 9.227, 15.581], [10.097, 5.505, 18.112], [10.106, 2.755, 18.239], [1.384, 7.994, 20.258], [10.18, 10.34, 23.499], [3.085, 9.529, 19.762], [10.157, 0.203, 18.219], [8.542, 5.205, 20.048], [3.181, 6.564, 22.111], [6.682, 10.343, 23.498], [10.182, 9.092, 21.912], [8.232, 0.012, 19.905], [6.855, 4.014, 19.72], [10.273, 7.99, 18.264], [1.429, 2.431, 22.402], [8.432, 2.432, 22.4], [3.179, 10.34, 23.497], [8.435, 3.798, 23.877], [7.876, 7.874, 16.827], [7.169, 2.927, 18.096], [3.179, 5.092, 23.502], [6.683, 1.314, 22.108], [3.557, 3.933, 15.54], [4.931, 6.24, 23.928], [8.433, 9.046, 23.869], [4.961, 7.059, 18.389], [3.179, 9.092, 21.911], [1.474, 5.246, 19.851], [8.909, 3.554, 15.765], [3.046, 9.446, 15.549], [6.877, 0.383, 13.626], [2.017, 3.006, 15.815], [7.585, 0.259, 17.102], [10.153, 6.894, 15.089], [1.884, 6.307, 16.563], [4.873, 3.378, 13.368], [3.491, 5.489, 16.46], [5.403, 7.082, 13.23], [2.962, 0.195, 18.142], [4.941, 1.69, 17.231], [3.123, 8.013, 18.352], [4.829, 0.152, 20.103]]}, "structure_after_r2SCAN": {"cell_angstrom": [10.5, 10.5, 29.0], "elements": "O Si Si Si O O O Si O O O O O O O Si O O Si Si O O Si O O Si O O Si O Si O Si O Si O O O Si O O O O O Si Si O O O Si O O O O Si O O Si O O O O O Si O Si O Si Si Si O O O O O Hf O Hf O O Hf Hf Hf Hf Hf O O O Hf O O O O Hf O Hf O O O O O O O O O O O O O Hf O Hf Hf O Hf Hf O O O O Hf Hf O O O Hf O O Hf O Hf Hf Hf O O O Hf O O O O Hf O O Rb Rb Rb Ga O Rb O Rb Ga O O Rb O O", "tags": "11101010011010101100010010001110100001111110111101101010100001010011101011112111111121212122222122121222122212212221111121112221112222112212212111111111111111", "positions_angstrom": [[4.204, 0.359, 13.269], [6.252, 9.003, 10.341], [0.642, 9.377, 11.484], [6.634, 8.382, 7.33], [5.751, 7.488, 10.483], [3.826, 2.789, 8.644], [7.579, 9.218, 11.313], [9.465, 2.589, 8.097], [0.504, 2.255, 7.633], [9.556, 4.682, 12.773], [0.722, 8.412, 10.179], [0.215, 10.23, 7.591], [8.082, 6.739, 11.997], [9.564, 5.928, 5.91], [4.974, 9.892, 10.851], [0.152, 10.073, 5.955], [3.282, 4.056, 10.738], [0.863, 3.687, 14.358], [8.408, 1.641, 5.66], [4.251, 2.934, 7.105], [5.741, 6.997, 7.331], [2.206, 9.77, 11.822], [5.97, 5.375, 7.252], [7.142, 5.053, 6.188], [7.322, 5.699, 15.002], [5.689, 0.572, 5.922], [8.088, 7.968, 6.786], [10.138, 7.206, 8.22], [0.086, 1.643, 10.717], [1.518, 5.139, 12.201], [6.43, 4.347, 10.255], [8.391, 1.663, 7.295], [4.068, 2.747, 10.206], [6.766, 9.087, 8.772], [2.854, 0.858, 5.968], [1.548, 0.157, 5.296], [4.211, 0.313, 5.252], [1.309, 1.111, 9.777], [0.404, 6.93, 9.597], [0.52, 2.721, 11.821], [5.691, 2.901, 10.434], [10.08, 8.516, 12.44], [5.649, 5.19, 11.392], [4.683, 4.481, 6.805], [8.871, 5.436, 11.512], [5.074, 6.677, 11.7], [7.948, 4.33, 10.779], [9.447, 2.233, 9.698], [3.076, 2.492, 6.043], [6.819, 9.415, 16.807], [1.761, 6.017, 9.607], [6.43, 4.784, 8.688], [9.928, 5.991, 10.456], [9.149, 4.119, 7.701], [0.547, 4.006, 12.844], [2.651, 0.53, 7.578], [3.478, 6.611, 11.441], [9.586, 7.378, 6.687], [9.504, 0.503, 5.262], [8.792, 3.213, 5.262], [6.974, 1.133, 5.072], [3.533, 1.487, 11.004], [6.045, 9.573, 6.417], [3.733, 0.061, 11.807], [5.433, 1.809, 6.959], [8.686, 4.574, 6.207], [10.208, 0.239, 11.42], [8.418, 8.28, 12.405], [2.495, 5.445, 10.952], [1.196, 0.878, 8.212], [7.875, 8.478, 13.878], [10.424, 8.464, 5.79], [8.268, 2.842, 20.251], [1.21, 1.553, 16.222], [1.244, 2.835, 20.19], [8.354, 6.863, 18.58], [9.987, 1.499, 22.084], [2.867, 4.062, 19.663], [4.838, 8.086, 20.233], [8.215, 8.131, 20.13], [6.371, 7.289, 14.91], [10.042, 4.251, 19.712], [9.992, 9.519, 19.752], [6.25, 9.757, 19.983], [6.487, 5.278, 23.472], [3.606, 5.549, 18.415], [4.738, 9.23, 23.837], [4.769, 3.406, 20.064], [4.738, 7.862, 22.366], [2.318, 3.259, 17.892], [2.982, 4.028, 21.886], [6.486, 6.746, 22.078], [9.99, 4.027, 21.889], [9.986, 5.276, 23.475], [2.984, 1.498, 22.081], [8.362, 1.618, 18.507], [4.734, 3.981, 23.837], [1.239, 9.227, 23.838], [4.746, 6.857, 16.269], [9.986, 6.746, 22.082], [5.843, 9.052, 18.098], [1.238, 3.98, 23.849], [1.236, 1.169, 23.899], [8.236, 1.173, 23.898], [1.16, 0.183, 20.049], [8.233, 6.425, 23.896], [6.494, 4.025, 21.889], [4.738, 1.171, 23.891], [6.389, 6.007, 18.663], [4.737, 2.612, 22.365], [6.494, 9.275, 21.883], [1.178, 1.5, 18.328], [1.236, 7.861, 22.364], [1.235, 6.423, 23.896], [8.237, 7.864, 22.364], [1.198, 6.914, 18.464], [5.896, 9.365, 15.51], [9.908, 5.653, 18.085], [9.928, 2.902, 18.214], [1.195, 8.156, 20.223], [9.986, 10.524, 23.469], [2.908, 9.682, 19.739], [9.969, 0.353, 18.191], [8.358, 5.371, 20.024], [2.988, 6.747, 22.082], [6.489, 10.527, 23.468], [9.989, 9.276, 21.882], [8.047, 0.185, 19.886], [6.664, 4.174, 19.69], [10.076, 8.138, 18.243], [1.236, 2.614, 22.373], [8.238, 2.616, 22.371], [2.986, 10.523, 23.468], [8.242, 3.981, 23.848], [7.684, 7.998, 16.792], [6.991, 3.093, 18.06], [2.985, 5.276, 23.473], [6.49, 1.498, 22.078], [3.436, 4.072, 15.534], [4.738, 6.423, 23.899], [8.24, 9.23, 23.839], [4.772, 7.22, 18.367], [2.986, 9.275, 21.881], [1.291, 5.405, 19.82], [8.828, 3.716, 15.768], [2.944, 9.553, 15.552], [6.879, 0.492, 13.618], [1.909, 3.132, 15.866], [7.414, 0.392, 17.076], [9.997, 7.025, 15.132], [1.719, 6.423, 16.552], [4.812, 3.426, 13.437], [3.338, 5.629, 16.447], [5.322, 7.158, 13.185], [2.798, 0.352, 18.13], [4.784, 1.83, 17.213], [2.934, 8.159, 18.323], [4.667, 0.296, 20.072]]}, "run_times": ["melt and quench of 2 cells with the learned potential PET-MAD, 64 runs (158 atoms): 2,617 to 5,335 s each on 4 vCPUs (AMD EPYC, Intel Xeon).", "r²SCAN relaxation, 125 runs (158 atoms): 124 to 1,173 s each on 16 vCPUs (AMD EPYC, Intel Xeon).", "HSE06 single point, 4 runs (158 atoms): 615 to 832 s each on 16 vCPUs (Intel Xeon)."]}